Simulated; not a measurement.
{"formula": "RbPb2MoF8", "space_group": "P2/m", "property": "refractive index and optical absorption", "method": {"name": "r²SCAN+U by independent particles, moved to HSE06's gap, without excitons, local fields, phonons or spin–orbit coupling", "program": "dft", "known_error": "We have no test on magnets, and in our tests on 54 other crystals with direct gaps over 1.2 eV, it missed the refractive index measured below the gap by 3% on average."}, "notes": ["In a magnet one shift for all transitions is crude, and those within an ion's own shell, which colour many such crystals, are missing. With Pb, spin–orbit coupling could lower the edge by anything from almost nothing to about 1.2 eV, and no value from this spectrum is corrected for that. If p, d or f levels of Pb form a band edge, spin–orbit coupling mixes them, which can brighten a weak or forbidden transition, though not one that parity forbids, and can shrink the spread between polarisations.", "Spin–orbit coupling, which is left out, may change the gap and this spectrum.", "The onsets share the error of HSE06's gap. In our one test on a magnet of a 4d or 5d metal HSE06's gap was about 2 eV wider than the measured one, and in 44 magnetic insulators of 3d metals it missed by 0.7 eV on average.", "The remaining notes are on the crystal's structure and ground state.", "The gap in r²SCAN+U may be too narrow, but a U on Mo or W can also open a gap in a crystal that is really a metal.", "r²SCAN+U can choose the wrong magnetic order, or give one to a crystal that really has none."], "structure": {"cell": {"a": 4.435, "b": 7.988, "c": 5.745, "beta": 96.8}, "sites": [["Rb", "1a", 0, 0, 0], ["Pb", "2l", 0.5, 0.2536, 0.5], ["Mo", "1b", 0, 0.5, 0], ["F", "2m", 0.4617, 0, 0.7219], ["F", "2n", 0.4137, 0.5, 0.2099], ["F", "4o", 0.0538, 0.3067, 0.7603]], "relaxed_in": "r²SCAN+U (U = 2.7 eV on Mo)", "starting_structure": "a calculated one from the Alexandria database"}, "values": {"refractive_index_at_long_wavelengths": 1.73, "electronic_permittivity": 3.0, "refractive_index_at_589_nm": 1.77, "refractive_index_at_589_nm_by_polarisation": {"at 34° from a": 1.74, "at 41° from c": 1.78, "along b": 1.78}, "birefringence_at_long_wavelengths": 0.043, "birefringence_at_589_nm": 0.045, "abbe_number": 29, "onset_of_direct_absorption_at_1_per_μm_eV": 3.89, "onset_above_band_gap_eV": 0.46, "onset_of_direct_absorption_at_10_per_μm_eV": 5.46, "direct_absorption_at_589_nm_per_μm": 0, "efficiency_of_an_ideal_solar_cell_0.5_μm_thick_by_direct_absorption_percent": 0.3}, "ground_state": {"method": "r²SCAN+U", "program": "dft", "energy_above_hull_meV_per_atom": 46, "magnetic_order": "antiferromagnetic"}, "notes_on_the_results": {"notes": ["Every transition is moved down by 0.01 eV, which makes the least direct gap 3.49 eV, as in HSE06. The band gap in HSE06 is 3.43 eV, and without phonons nothing is absorbed between the two.", "The transition across r²SCAN+U's least direct gap is forbidden or nearly so: its Kane energy 2|p|²/m is under 0.01 eV. The first transition at that point whose mean Kane energy is 1 eV or more lies 2.09 eV higher.", "Direct absorption that is under 1 per μm, but can still matter in a thick piece, begins at the least direct gap of 3.49 eV.", "Some polarisation reaches 1 per μm at 3.77 eV, and at 4.28 eV all of them do, a spread of 0.51 eV. The first polarisation lies at 31° from a and the last along b, 90° apart.", "Up to 10 eV, the mean ε₂, smoothed by 0.1 eV, has peaks of 0.38 at 4.4 eV, 3.3 at 7.0 eV and 3.5 at 8.2 eV."]}, "run_times": {"this_property": ["HSE06 single point with band energies (24 atoms, 20 k-points, bands at 3 k-points, spin-polarised): 49 s on 16 vCPUs (Intel Xeon).", "PBEsol+U single point (24 atoms, 6 k-points, spin-polarised): 15 s on 4 vCPUs (Intel Xeon).", "HSE06 single point (24 atoms, 20 k-points, spin-polarised): 47 s on 16 vCPUs (Intel Xeon).", "r²SCAN+U single point with independent-particle optics (24 atoms, 112 k-points, 199 bands, k·p interpolation between the k-points, spin-polarised): 2.6 min on 16 vCPUs (Intel Xeon).", "r²SCAN+U single point with independent-particle optics (24 atoms, 112 k-points, 1 k-point for the optics, 55 empty bands, spin-polarised): 50 s on 16 vCPUs (Intel Xeon).", "Together these used 81 vCPU-minutes."]}}